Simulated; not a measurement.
{"series": "Zr(CH3)* → Zr* + CH3*, on the clean faces of conductors", "what_changes": "the face", "about": "These values are gathered from the members' own records, and the series may have further members that aren't given here. A pair of members is compared in the methods that have both. The methods disagree on it if two put it in opposite orders, each by more than any stated margin, and it's otherwise too close to tell if one is within that margin. Signs are counted likewise. A percentage is null where the mean size is within the margin. Agreement between methods doesn't show that they're right.", "quantities": [{"quantity": "the reaction's energy, in eV", "methods_and_checks": ["Plane-wave PAW DFT. rev-vdW-DF2 made the structures and vibrations, from starts that learned potentials proposed, and r²SCAN+rVV10, optB88-vdW and RPBE are single points on those structures. optB88-vdW is close kin to rev-vdW-DF2, so their agreement shows little, and RPBE has no dispersion, so it binds large fragments too weakly. A star marks what is adsorbed. Each fragment is alone in its cell on a clean face, where a film that grows is crowded and rough. Energies are electronic, with no zero-point energy unless they say so. Against 9 binding energies of H, O and small molecules on Ru, Rh and Ir, derived from measurements, the mean absolute error was 0.33 eV (29% of the mean size) in rev-vdW-DF2, 0.49 (43%) in r²SCAN+rVV10, 0.33 (29%) in optB88-vdW and 0.29 (25%) in RPBE. In rev-vdW-DF2, all of them were too strong. RPBE's error is mostly that of NH₃ and two alkanes, which it binds too weakly or not at all. In rev-vdW-DF2, 7 differences between them of over 0.2 eV (0.61 on average) were 25% off, and 100% had the right sign. So rev-vdW-DF2 missed our pass mark (0.2 eV and 25%, with differences under 50% off and 85% right in sign). Trends between faces are barely tested. No measured case had a halogen, a precursor or a large ligand, or was on Mo or a compound. In all 26 whole reactions that were checked against tabulated enthalpies (of metal halides, carbonyls and RuO₄), all four methods put the way from the gaseous precursor to the film too far uphill, by a mean 1.6 to 1.9 eV a molecule (47% to 57% of the mean size). Their spread doesn't show this error, and how it's shared among the steps is unknown."], "members": [{"member": "D0₂₃-ZrAl₃(110)", "rev-vdW-DF2": 0.36, "r²SCAN+rVV10": 0.41, "optB88-vdW": 0.35, "RPBE": 0.43}, {"member": "ZrSi₂(021)", "rev-vdW-DF2": -0.49, "r²SCAN+rVV10": -0.53, "optB88-vdW": -0.42, "RPBE": -0.23}], "agreement": {"margin": 0.05, "all methods but RPBE": {"on_each_member's_sign": {"agree": 2, "disagree": 0}, "on_each_pair's_order": {"agree": 1, "disagree": 0}}, "all methods": {"on_each_member's_sign": {"agree": 2, "disagree": 0}, "on_each_pair's_order": {"agree": 1, "disagree": 0}}, "r²SCAN+rVV10 against rev-vdW-DF2": {"on_each_member's_sign": {"agree": 2, "disagree": 0}, "on_each_pair's_order": {"agree": 1, "disagree": 0}, "mean_difference": 0.005, "mean_absolute_difference_as_percent_of_the_mean_size": 10.6, "mean_absolute_difference_in_changes_between_members_as_percent_of_their_mean_size": 10.6}, "optB88-vdW against rev-vdW-DF2": {"on_each_member's_sign": {"agree": 2, "disagree": 0}, "on_each_pair's_order": {"agree": 1, "disagree": 0}, "mean_difference": 0.03, "mean_absolute_difference_as_percent_of_the_mean_size": 9.4, "mean_absolute_difference_in_changes_between_members_as_percent_of_their_mean_size": 9.4}, "RPBE against rev-vdW-DF2": {"on_each_member's_sign": {"agree": 2, "disagree": 0}, "on_each_pair's_order": {"agree": 1, "disagree": 0}, "mean_difference": 0.165, "mean_absolute_difference_as_percent_of_the_mean_size": 38.8, "mean_absolute_difference_in_changes_between_members_as_percent_of_their_mean_size": 22.4}}}, {"quantity": "the barrier, as the rise from the reactants to the highest of them, the top and the products, in eV", "methods_and_checks": ["Plane-wave PAW DFT. rev-vdW-DF2 made the structures and vibrations, from starts that learned potentials proposed, and r²SCAN+rVV10, optB88-vdW and RPBE are single points on those structures. optB88-vdW is close kin to rev-vdW-DF2, so their agreement shows little, and RPBE has no dispersion, so it binds large fragments too weakly. A star marks what is adsorbed. Each fragment is alone in its cell on a clean face, where a film that grows is crowded and rough. Energies are electronic, with no zero-point energy unless they say so. Against 15 barriers of small molecules on Ru, Rh, Ir and NiAl, derived from measurements (three are those of functionals that match molecular beams, one of them RPBE), the mean absolute error was 0.41 eV (46% of the mean size) in rev-vdW-DF2, 0.50 (55%) in r²SCAN+rVV10, 0.35 (39%) in optB88-vdW and 0.16 (18%) in RPBE. On average rev-vdW-DF2 put the 7 from the gas 0.56 eV (77%) too low, the 5 splittings on the surface 0.29 eV (31%) too low and the 3 recombinations 0.28 eV (22%) too high. In rev-vdW-DF2, 29 differences between them of over 0.2 eV (0.87 on average) were 58% off, and 86% had the right sign. So rev-vdW-DF2 missed our pass mark (0.2 eV and 25%, with differences under 50% off and 85% right in sign). RPBE met it. Trends between faces are barely tested. No measured case had a halogen, a precursor or a large ligand, or was on Mo or a silicide. In all 26 whole reactions that were checked against tabulated enthalpies (of metal halides, carbonyls and RuO₄), all four methods put the way from the gaseous precursor to the film too far uphill, by a mean 1.6 to 1.9 eV a molecule (47% to 57% of the mean size). Their spread doesn't show this error, and how it's shared among the steps is unknown."], "members": [{"member": "D0₂₃-ZrAl₃(110)", "note": "On a rigid slab the saddle has no imaginary mode, so its lowest one is left out of the rates.", "rev-vdW-DF2": 0.88, "r²SCAN+rVV10": 0.96, "optB88-vdW": 0.88, "RPBE": 1.06}, {"member": "ZrSi₂(021)", "rev-vdW-DF2": 0.17, "r²SCAN+rVV10": 0.2, "optB88-vdW": 0.21, "RPBE": 0.25}], "agreement": {"margin": 0.05, "all methods but RPBE": {"on_each_member's_sign": {"agree": 2, "disagree": 0}, "on_each_pair's_order": {"agree": 1, "disagree": 0}}, "all methods": {"on_each_member's_sign": {"agree": 2, "disagree": 0}, "on_each_pair's_order": {"agree": 1, "disagree": 0}}, "r²SCAN+rVV10 against rev-vdW-DF2": {"on_each_member's_sign": {"agree": 2, "disagree": 0}, "on_each_pair's_order": {"agree": 1, "disagree": 0}, "mean_difference": 0.055, "mean_absolute_difference_as_percent_of_the_mean_size": 10.5, "mean_absolute_difference_in_changes_between_members_as_percent_of_their_mean_size": 7.0}, "optB88-vdW against rev-vdW-DF2": {"on_each_member's_sign": {"agree": 2, "disagree": 0}, "on_each_pair's_order": {"agree": 1, "disagree": 0}, "mean_difference": 0.02, "mean_absolute_difference_as_percent_of_the_mean_size": 3.8, "mean_absolute_difference_in_changes_between_members_as_percent_of_their_mean_size": 5.6}, "RPBE against rev-vdW-DF2": {"on_each_member's_sign": {"agree": 2, "disagree": 0}, "on_each_pair's_order": {"agree": 1, "disagree": 0}, "mean_difference": 0.13, "mean_absolute_difference_as_percent_of_the_mean_size": 24.8, "mean_absolute_difference_in_changes_between_members_as_percent_of_their_mean_size": 14.1}}}]}